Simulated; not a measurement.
{"material": "amorphous Mg₀.₇Hf₀.₃O₁.₃ on GaN", "family": "amorphous insulators on GaN and silicon carbide", "design": {"channel": "GaN", "host": "Mg", "guest": "Hf", "share": 0.3, "nitrogen": 0}, "what": "one cell of amorphous Mg₀.₇Hf₀.₃O₁.₃", "formula": "Hf15Mg35O65", "method": "Quenched from the melt with the learned potential PET-MAD, which also gave the vibrations, and relaxed with its cell in r²SCAN (our DFT code). The gap with vibrations is from one snapshot, so its difference from the gap at rest is noisy. A gap is at Γ. It passes over one filled level for every 20 anions, and up to as many empty ones that are spread over fewer than ten atoms. The optical permittivity is from r²SCAN in VASP.", "check_against_measurements": {"summary": "Barriers for holes were compared with 18 photoemission values from three groups, mostly of simple oxides on GaN. A change of insulator within one group's values was 0.63 eV off, against 1.03 eV for predicting no change, but among the metal oxides alone it was hardly better than predicting no change. Barriers for electrons failed the same check (1.6 eV off, no better than no change), and oxynitrides, the interface's own dipole and the other properties are unchecked.", "properties": {"barrier for holes": {"bar": "missed, with an error in a change of 0.63 eV, where 0.5 was allowed and predicting no change gives 1.03", "least_change_taken_as_resolved": "0.65 eV"}}, "failed": {"barrier for electrons": "an error in a change of 1.63 eV, against a bar of 0.50 and 1.60 for predicting no change"}}, "known_limit": "Against 12 measured cases on GaN and SiC, ten of this method's conduction edges were within about 0.8 eV, as often high as low. MgO's was about 3 eV too low, and that of an oxide of Al and Ti 1.5 eV too high. So a change in the barrier for electrons between insulators was no better than predicting none.", "caveats": ["By our own rule, a cell is partly crystallised if its cations' strongest Bragg peak is over half a perfect crystal's. Glassy ones have 0.15 to 0.4 of it, and some lie between.", "The hybrid's gaps of these glasses can miss those of real films by about 2 eV either way. Silica's is 9.9 eV against a measured 8.9 (Afanas'ev and Stesmans, 2000), and MgO's barriers on GaN are 2.3 eV for holes and 0.1 for electrons, against a measured 1.2 and 2.8 (Supardan and colleagues, 2019)."], "quench_ps": 14.7, "partly_crystallised": false, "density_g_cm3": 5.492, "optical_permittivity_zz": 3.327, "gap_ev": {"r2scan": 4.162, "hse06": 5.146, "dielectric_dependent_pbe0": 6.357, "dielectric_dependent_pbe0_with_vibrations": 5.943}, "cations": {"Hf": {"anions_around": 6.133, "median_bond_angstrom": 2.096}, "Mg": {"anions_around": 4.914, "median_bond_angstrom": 2.045}}, "largest_force_left_ev_angstrom": 0.025, "structure_from_learned_potential": {"lattice_angstrom": [[11.152, 0.0, 0.0], [0.0, 11.152, 0.0], [0.0, 0.0, 11.152]], "sites_fractional": [["O", 0.8971, 0.9449, 0.8317], ["Mg", 0.7449, 0.1526, 0.1225], ["Mg", 0.3793, 0.3589, 0.3983], ["O", 0.6457, 0.6488, 0.4232], ["Mg", 0.28, 0.4312, 0.9082], ["O", 0.3963, 0.8236, 0.7635], ["Mg", 0.9563, 0.0127, 0.1622], ["Mg", 0.3326, 0.0647, 0.5347], ["O", 0.6766, 0.7001, 0.1555], ["O", 0.3567, 0.6332, 0.2449], ["O", 0.2894, 0.6359, 0.6127], ["O", 0.5385, 0.8646, 0.2458], ["O", 0.3331, 0.299, 0.8023], ["O", 0.2831, 0.8979, 0.5568], ["O", 0.3255, 0.457, 0.0723], ["Mg", 0.4263, 0.2149, 0.075], ["Mg", 0.7885, 0.9396, 0.963], ["O", 0.2233, 0.6156, 0.899], ["O", 0.8547, 0.7286, 0.6121], ["Mg", 0.1366, 0.637, 0.7104], ["Mg", 0.5631, 0.8618, 0.7719], ["Hf", 0.0707, 0.4031, 0.4856], ["Mg", 0.0704, 0.1555, 0.6288], ["Mg", 0.2398, 0.9948, 0.0561], ["Mg", 0.6838, 0.7029, 0.5949], ["O", 0.5767, 0.1431, 0.1801], ["Hf", 0.7912, 0.817, 0.2245], ["Hf", 0.3629, 0.407, 0.6538], ["Mg", 0.2413, 0.3763, 0.2006], ["Mg", 0.143, 0.1299, 0.3167], ["O", 0.2315, 0.9723, 0.8837], ["O", 0.0833, 0.2205, 0.4573], ["O", 0.2275, 0.0923, 0.6784], ["O", 0.7354, 0.1184, 0.9245], ["O", 0.924, 0.8487, 0.0949], ["Hf", 0.2773, 0.6499, 0.0824], ["O", 0.6539, 0.5332, 0.9688], ["O", 0.385, 0.0118, 0.1498], ["O", 0.553, 0.3456, 0.6938], ["Mg", 0.0467, 0.5518, 0.9589], ["O", 0.8804, 0.135, 0.2751], ["Hf", 0.7685, 0.3992, 0.0101], ["O", 0.9637, 0.435, 0.3315], ["O", 0.7422, 0.9775, 0.129], ["Hf", 0.5533, 0.9784, 0.0919], ["O", 0.5606, 0.3221, 0.9893], ["O", 0.7161, 0.5136, 0.6292], ["O", 0.0559, 0.9722, 0.2956], ["Mg", 0.7722, 0.3402, 0.6514], ["Mg", 0.8564, 0.1129, 0.7732], ["Hf", 0.9294, 0.294, 0.2268], ["Hf", 0.5411, 0.6637, 0.2815], ["O", 0.3883, 0.2728, 0.2491], ["O", 0.9972, 0.5531, 0.7887], ["O", 0.3857, 0.2531, 0.5403], ["Mg", 0.6033, 0.9096, 0.4316], ["O", 0.7466, 0.363, 0.8318], ["Mg", 0.5953, 0.3144, 0.2629], ["Mg", 0.3822, 0.6734, 0.8386], ["O", 0.0502, 0.581, 0.5376], ["O", 0.6184, 0.6825, 0.7829], ["Mg", 0.4129, 0.79, 0.5887], ["Mg", 0.3514, 0.8648, 0.2656], ["O", 0.1028, 0.6147, 0.1242], ["O", 0.1053, 0.2581, 0.1856], ["Mg", 0.5006, 0.4857, 0.0661], ["Hf", 0.6132, 0.5034, 0.7885], ["O", 0.0635, 0.0415, 0.0329], ["O", 0.2335, 0.8253, 0.1252], ["O", 0.9218, 0.7108, 0.2901], ["O", 0.9238, 0.0526, 0.6123], ["O", 0.1811, 0.3956, 0.6394], ["Mg", 0.0427, 0.3818, 0.7631], ["O", 0.5873, 0.8482, 0.5959], ["Hf", 0.9417, 0.8735, 0.6654], ["O", 0.4842, 0.0961, 0.9486], ["Mg", 0.9595, 0.565, 0.2102], ["O", 0.2813, 0.0338, 0.3632], ["O", 0.7117, 0.1765, 0.679], ["Mg", 0.612, 0.4843, 0.4772], ["O", 0.6213, 0.8779, 0.9458], ["O", 0.4346, 0.4896, 0.498], ["O", 0.5154, 0.0636, 0.4524], ["Mg", 0.9146, 0.009, 0.4232], ["O", 0.9363, 0.3747, 0.612], ["Mg", 0.1664, 0.9055, 0.4305], ["O", 0.4299, 0.5109, 0.7954], ["O", 0.0151, 0.2031, 0.8042], ["Hf", 0.5621, 0.1936, 0.5668], ["O", 0.0141, 0.8765, 0.5046], ["Mg", 0.074, 0.7898, 0.2058], ["O", 0.4878, 0.108, 0.7236], ["O", 0.2238, 0.4482, 0.3733], ["O", 0.5516, 0.4861, 0.2408], ["O", 0.4208, 0.7486, 0.4146], ["O", 0.7484, 0.327, 0.1783], ["Mg", 0.8999, 0.5598, 0.6448], ["Hf", 0.6013, 0.2058, 0.846], ["Mg", 0.4303, 0.1045, 0.298], ["Hf", 0.2834, 0.6248, 0.4295], ["O", 0.6256, 0.3118, 0.4421], ["Hf", 0.3282, 0.1209, 0.8266], ["O", 0.0876, 0.8135, 0.7506], ["O", 0.2609, 0.1838, 0.9968], ["Mg", 0.0589, 0.9157, 0.9065], ["O", 0.1628, 0.74, 0.3641], ["O", 0.1113, 0.3877, 0.9317], ["Mg", 0.6184, 0.7049, 0.9812], ["Mg", 0.2417, 0.899, 0.7232], ["Hf", 0.0772, 0.2172, 0.9791], ["O", 0.9055, 0.2487, 0.0461], ["O", 0.9008, 0.4988, 0.061], ["Mg", 0.9918, 0.7155, 0.4476], ["O", 0.7722, 0.909, 0.3764], ["O", 0.4484, 0.6659, 0.0106]]}, "structure_after_r2scan": {"lattice_angstrom": [[11.049, -0.009, -0.126], [-0.009, 11.644, 0.185], [-0.126, 0.185, 10.739]], "sites_fractional": [["O", 0.8932, 0.9429, 0.8308], ["Mg", 0.744, 0.1497, 0.1329], ["Mg", 0.3939, 0.389, 0.3762], ["O", 0.647, 0.6491, 0.4281], ["Mg", 0.2808, 0.4345, 0.8997], ["O", 0.4041, 0.8194, 0.7749], ["Mg", 0.9475, 0.0088, 0.1671], ["Mg", 0.3342, 0.0846, 0.5446], ["O", 0.6835, 0.6817, 0.1593], ["O", 0.3546, 0.6487, 0.2392], ["O", 0.2872, 0.6733, 0.6191], ["O", 0.5784, 0.8523, 0.2491], ["O", 0.3491, 0.2944, 0.8238], ["O", 0.2895, 0.9255, 0.5746], ["O", 0.3221, 0.4639, 0.0718], ["Mg", 0.4292, 0.2214, 0.0645], ["Mg", 0.7877, 0.9407, 0.966], ["O", 0.225, 0.608, 0.8838], ["O", 0.8626, 0.7227, 0.6081], ["Mg", 0.1347, 0.6397, 0.7158], ["Mg", 0.571, 0.8487, 0.7799], ["Hf", 0.0742, 0.4152, 0.4768], ["Mg", 0.0565, 0.166, 0.6212], ["Mg", 0.2376, 0.9951, 0.0588], ["Mg", 0.684, 0.701, 0.5991], ["O", 0.5712, 0.1316, 0.1808], ["Hf", 0.7833, 0.814, 0.2258], ["Hf", 0.3694, 0.3781, 0.6522], ["Mg", 0.2345, 0.3736, 0.1918], ["Mg", 0.1356, 0.1399, 0.3181], ["O", 0.223, 0.9793, 0.8758], ["O", 0.0538, 0.2414, 0.4372], ["O", 0.2236, 0.1401, 0.6686], ["O", 0.7339, 0.1118, 0.9252], ["O", 0.9229, 0.8502, 0.0903], ["Hf", 0.2723, 0.6485, 0.0658], ["O", 0.6477, 0.5211, 0.9745], ["O", 0.3863, 0.9738, 0.1664], ["O", 0.5578, 0.3385, 0.6947], ["Mg", 0.0417, 0.5379, 0.9581], ["O", 0.8707, 0.1302, 0.2829], ["Hf", 0.7675, 0.3895, 0.0137], ["O", 0.9539, 0.4401, 0.3291], ["O", 0.7488, 0.9792, 0.1363], ["Hf", 0.5542, 0.9759, 0.095], ["O", 0.569, 0.3122, 0.992], ["O", 0.714, 0.5136, 0.6285], ["O", 0.0568, 0.9876, 0.3045], ["Mg", 0.7682, 0.3425, 0.6408], ["Mg", 0.8567, 0.1065, 0.7716], ["Hf", 0.9278, 0.2874, 0.2493], ["Hf", 0.5413, 0.6685, 0.2838], ["O", 0.3977, 0.2776, 0.2392], ["O", 0.9988, 0.5471, 0.7824], ["O", 0.3995, 0.2619, 0.516], ["Mg", 0.6174, 0.9155, 0.4311], ["O", 0.7497, 0.3623, 0.8303], ["Mg", 0.592, 0.3086, 0.2676], ["Mg", 0.3887, 0.6605, 0.8135], ["O", 0.0769, 0.5899, 0.5174], ["O", 0.6156, 0.6714, 0.7831], ["Mg", 0.4152, 0.8111, 0.586], ["Mg", 0.3285, 0.8275, 0.2577], ["O", 0.0982, 0.6101, 0.1198], ["O", 0.1005, 0.2617, 0.1844], ["Mg", 0.4971, 0.4888, 0.0764], ["Hf", 0.6117, 0.4949, 0.7881], ["O", 0.0552, 0.0448, 0.0338], ["O", 0.2136, 0.8186, 0.0932], ["O", 0.923, 0.7089, 0.2869], ["O", 0.9275, 0.0471, 0.6085], ["O", 0.1865, 0.3988, 0.6408], ["Mg", 0.04, 0.3819, 0.7606], ["O", 0.5979, 0.8492, 0.5997], ["Hf", 0.9403, 0.8684, 0.6684], ["O", 0.4814, 0.0914, 0.9497], ["Mg", 0.9453, 0.5654, 0.2057], ["O", 0.276, 0.0653, 0.3752], ["O", 0.7168, 0.1788, 0.6781], ["Mg", 0.6103, 0.4875, 0.4696], ["O", 0.626, 0.8675, 0.9561], ["O", 0.4258, 0.4984, 0.5099], ["O", 0.5329, 0.0664, 0.4448], ["Mg", 0.9184, 0.0074, 0.4251], ["O", 0.9348, 0.3893, 0.6028], ["Mg", 0.1754, 0.9219, 0.4341], ["O", 0.4276, 0.5004, 0.7856], ["O", 0.0043, 0.2096, 0.8011], ["Hf", 0.5712, 0.1923, 0.5573], ["O", 0.0297, 0.8734, 0.5158], ["Mg", 0.068, 0.7745, 0.1927], ["O", 0.4789, 0.1174, 0.712], ["O", 0.2257, 0.4546, 0.3633], ["O", 0.5371, 0.4821, 0.2684], ["O", 0.42, 0.7536, 0.4152], ["O", 0.7461, 0.3218, 0.1912], ["Mg", 0.8939, 0.557, 0.6401], ["Hf", 0.5999, 0.2032, 0.8446], ["Mg", 0.4239, 0.1031, 0.2957], ["Hf", 0.2764, 0.6302, 0.4413], ["O", 0.6442, 0.3198, 0.4505], ["Hf", 0.3204, 0.1213, 0.8248], ["O", 0.0814, 0.8056, 0.7682], ["O", 0.2574, 0.1708, 0.0062], ["Mg", 0.0522, 0.9054, 0.9262], ["O", 0.1782, 0.7639, 0.3545], ["O", 0.1145, 0.3809, 0.9337], ["Mg", 0.6213, 0.6925, 0.9815], ["Mg", 0.2436, 0.8768, 0.7392], ["Hf", 0.0699, 0.2156, 0.9848], ["O", 0.9006, 0.2497, 0.0552], ["O", 0.8951, 0.4953, 0.0535], ["Mg", 0.9924, 0.7266, 0.4499], ["O", 0.7888, 0.8959, 0.3858], ["O", 0.4491, 0.6565, 0.0067]]}, "run_times": ["r²SCAN and HSE06 on the channel's crystal in our DFT code (4 atoms): 11 s on 16 vCPUs (Intel Xeon).", "melt, quench and vibrations of the glass with PET-MAD, 6 runs (115 atoms): 2,476 to 5,601 s each on 4 vCPUs (AMD EPYC).", "r²SCAN relaxation of the glass in our DFT code, 6 runs (115 atoms): 113 to 581 s each on 16 vCPUs (AMD EPYC, Intel Xeon).", "levels of the glass in our DFT code, once with HSE06 and twice with dielectric-dependent PBE0, 6 runs (115 atoms): 352 to 670 s each on 16 vCPUs (AMD EPYC, Intel Xeon).", "melt and quench of the insulator on the channel with PET-MAD, 10 runs (299 atoms): 1,377 to 2,614 s each on 16 vCPUs (AMD EPYC).", "r²SCAN relaxation of the stack in our DFT code, 10 runs (389 atoms): 433 to 811 s each on 16 vCPUs (AMD EPYC, Intel Xeon)."]}